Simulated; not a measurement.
{"formula": "Ba4Al3Si", "space_group": "Pmm2", "property": "electric field gradients and quadrupole couplings", "method": {"name": "r²SCAN", "program": "dft", "known_error": "These runs use the DFT code's usual PAW data, as the ground state did."}, "notes": ["The gradients are for atoms at rest. Vzz is the tensor's principal value of largest size. A coupling is the size of eQVzz/h, for the isotope's tabulated quadrupole moment Q (Stone, IAEA, INDC(NDS)-0833, 2021). A site's number counts its element's sites in the structure's order.", "The gradients are those of the magnetic state, whose order, uneven filling of the orbitals or slight distortion can give a site a gradient or an asymmetry that the structure's symmetry forbids. Where it makes a site's atoms differ, the largest is given. An NQR line leaves out the hyperfine field of that order, which would split it."], "caution": "Some of these results are doubtful; see the notes after them.", "structure": {"cell": {"a": 4.501, "b": 5.03, "c": 12.959}, "sites": [["Ba", "1a", 0, 0, 0], ["Ba", "1b", 0, 0.5, 0.4927], ["Ba", "1c", 0.5, 0, 0.2679], ["Ba", "1d", 0.5, 0.5, 0.791], ["Al", "1a", 0, 0, 0.6974], ["Al", "1b", 0, 0.5, 0.1871], ["Al", "1c", 0.5, 0, 0.5855], ["Si", "1d", 0.5, 0.5, 0.0762]], "relaxed_in": "r²SCAN", "starting_structure": "a calculated one from the Alexandria database"}, "values": {"sites": {"Ba1": {"Vzz_1e21_V_per_m2": 4.59, "asymmetry": 0.21, "isotope": "137Ba", "quadrupole_coupling_size_MHz": 26.2, "highest_NQR_line_MHz": 13.2}, "Ba2": {"Vzz_1e21_V_per_m2": 4.17, "asymmetry": 0.32, "isotope": "137Ba", "quadrupole_coupling_size_MHz": 23.8, "highest_NQR_line_MHz": 12.1}, "Ba3": {"Vzz_1e21_V_per_m2": -0.9, "asymmetry": 0.67, "isotope": "137Ba", "quadrupole_coupling_size_MHz": 5.14, "highest_NQR_line_MHz": 2.75}, "Ba4": {"Vzz_1e21_V_per_m2": 4.67, "asymmetry": 0.22, "isotope": "137Ba", "quadrupole_coupling_size_MHz": 26.7, "highest_NQR_line_MHz": 13.4}, "Al1": {"Vzz_1e21_V_per_m2": 2.75, "asymmetry": 0.31, "Vzz_axis": "along b", "isotope": "27Al", "quadrupole_coupling_size_MHz": 9.75, "highest_NQR_line_MHz": 2.87}, "Al2": {"Vzz_1e21_V_per_m2": 1.17, "asymmetry": 0.64, "Vzz_axis": "along b", "isotope": "27Al", "quadrupole_coupling_size_MHz": 4.15, "highest_NQR_line_MHz": 1.17}, "Al3": {"Vzz_1e21_V_per_m2": 2.7, "asymmetry": 0.39, "Vzz_axis": "along b", "isotope": "27Al", "quadrupole_coupling_size_MHz": 9.56, "highest_NQR_line_MHz": 2.79}, "Si": {"Vzz_1e21_V_per_m2": 1.97, "asymmetry": 0.92}}}, "ground_state": {"method": "r²SCAN", "program": "dft", "energy_above_hull_meV_per_atom": 68, "magnetic_order": "antiferromagnetic"}, "notes_on_the_results": {"notes": ["At Ba1, Ba2, Ba3, Ba4 and Si, a coarser mesh of k-points may change the gradient by up to a quarter, or by 0.04 × 10²¹ V/m² where it is small.", "Where the asymmetry is near 1, Vzz's sign and axis say little.", "The remaining notes are on the crystal's structure and ground state.", "Only some starts reach its moments, and DFT often gives such a metal moments that the real one lacks, so this one's may not be real."]}, "run_times": {"this_property": ["r²SCAN single point with electric field gradients (16 atoms, 320 k-points, spin-polarised): 75 s on 16 vCPUs (Intel Xeon).", "r²SCAN single point with electric field gradients on a coarser k-mesh as a check (16 atoms, 144 k-points, spin-polarised): 48 s on 16 vCPUs (Intel Xeon).", "Together these used 33 vCPU-minutes."]}}